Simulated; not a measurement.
{"formula": "YbPuGe2O7", "space_group": "C2", "property": "relaxed structure and formation energy", "method": {"name": "r²SCAN", "program": "dft", "known_error": "On compounds of Pa to Cm in our tests, with or without rVV10, it missed over 50 measured formation enthalpies by 0.07 to 0.08 eV per atom and 147 volumes by 2.2% on average."}, "notes": ["The values with spin–orbit coupling rest on a further run, with no atom moved and the spins started along c. All the others leave it out. With Pa to Cm we haven't tested the coupling's effect on the formation energy against measurement, and it can differ much between functionals and between programs.", "The hull is built from a list of measured and predicted phases of these elements, in the same method. Most of those were relaxed by a learned potential and then loosely by DFT, which in a few left the potential's cell as it was.", "In our tests the cohesive energies of Th to Cm missed by up to 1 eV per atom.", "The density takes Pu's mass number as 244.", "The states at the Fermi level are averaged over about 0.1 eV.", "A label such as O1 counts that element's sites, in the structure's order.", "Our list of phases has no other structure of this formula, so none was compared.", "r²SCAN binds trivalent Yb too weakly, by about 0.6 eV for each Yb atom beyond its usual error, and divalent YbCl₂ by 0.4, in our tests against measurement. It also puts Yb's filled 4f levels too high, which narrows the gap of a compound of divalent Yb or closes it.", "A partly filled 5f shell has several states in r²SCAN, and a calculation can end in one that is up to 0.1 eV per atom above the lowest, with another gap and another ranking of the magnetic orders.", "The moments on plutonium are the spins alone, without the orbital moment, which opposes the spin and is usually as large or larger. The real moments on plutonium, and their order, may be quite different, or they may vanish. With five 5f electrons plutonium's real moment is about 1 μB at most, and with six it is zero, so a larger spin here doesn't mean a larger real moment.", "Plutonium has no stable isotope, so this crystal is radioactive.", "r²SCAN can give a metal moments that are too large, or that the real one lacks, and can choose the wrong order."], "caution": "Some of these results are doubtful; see the notes after them.", "values": {"formation_energy_eV_per_atom": -2.643, "energy_above_hull_meV_per_atom": 42, "cohesive_energy_eV_per_atom": 5.63, "band_gap_eV": 0.0, "states_at_fermi_level_per_eV_per_atom": 0.78, "unenhanced_sommerfeld_coefficient_mJ_per_K2_per_mol_of_atoms": 1.83, "density_g_per_cm3": 7.1, "volume_Å3_per_atom": 14.34, "magnetic_order": "antiferromagnetic", "kind_of_order_is_decided_in_this_method": false, "net_moment_μB_per_formula_unit": 0.0, "formation_energy_with_spin_orbit_eV_per_atom": -2.644, "band_gap_with_spin_orbit_eV": 0.0, "states_at_fermi_level_with_spin_orbit_per_eV_per_atom": 0.8, "dimensions_of_bonding": 3, "is_polar": true, "nearest_neighbours_Å": {"Ge–O": 1.75, "Yb–O": 2.24, "Pu–O": 2.28}, "neighbours": {"Yb": "6 O (2 at 2.24, 2 at 2.25 and 2 at 2.31 Å)", "Pu": "6 O (2 at 2.28, 2 at 2.32 and 2 at 2.43 Å)", "Ge": "4 O (3 at 1.75 and 1 at 1.77 Å) [GeO₄ tetrahedron, angles 100 to 114°]", "O1": "2 Ge at 1.77 Å (156° apart)", "O2, O3 and O4": "1 Ge at 1.75 Å, 1 Pu at 2.28 to 2.43 Å and 1 Yb at 2.24 to 2.31 Å"}, "shortest_distances_of_other_pairs_Å": {"Ge–Ge": 3.46, "Yb–Ge": 3.55, "Pu–Ge": 3.58, "Yb–Pu": 3.58}, "lowest_mixture_of_other_formulas": [{"formula": "Yb2Ge2O7", "space_group": "Fd-3m", "share_of_atoms": 0.5, "formation_energy_eV_per_atom": -2.673, "structure_is_from": "the Materials Project"}, {"formula": "PuO2", "space_group": "Fm-3m", "share_of_atoms": 0.273, "formation_energy_eV_per_atom": -3.581, "structure_is_from": "the Materials Project"}, {"formula": "GeO2", "space_group": "P4_2/mnm", "share_of_atoms": 0.204, "formation_energy_eV_per_atom": -1.818, "structure_is_from": "the Materials Project"}, {"formula": "Ge", "share_of_atoms": 0.023}], "energy_above_that_mixture_meV_per_atom": 42}, "structure": {"cell": {"a": 7.111, "b": 9.125, "c": 4.956, "beta": 101.22}, "sites": [["Yb", "2a", 0, 0, 0], ["Pu", "2a", 0, 0.6072, 0], ["Ge", "4c", 0.2245, 0.3109, 0.4146], ["O", "2b", 0, 0.3505, 0.5], ["O", "4c", 0.1119, 0.8017, 0.2734], ["O", "4c", 0.2554, 0.4668, 0.2219], ["O", "4c", 0.2731, 0.6521, 0.7818]], "relaxed_in": "r²SCAN", "before_relaxation": {"source": "a calculated one from the Alexandria database", "space_group": "C2", "cell": {"a": 7.082, "b": 9.202, "c": 5.015, "beta": 101.89}, "sites": [["Yb", "2a", 0, 0, 0], ["Pu", "2a", 0, 0.615, 0], ["Ge", "4c", 0.2212, 0.2928, 0.414], ["O", "2b", 0, 0.239, 0.5], ["O", "4c", 0.1104, 0.8024, 0.272], ["O", "4c", 0.213, 0.4537, 0.2208], ["O", "4c", 0.2423, 0.6386, 0.7836]]}}, "notes_on_the_results": {"notes": ["DFT reaches this structure both by itself and after a learned potential has taken the relaxation's first steps. No distortion of lower symmetry was looked for, except any that an order of spins or orbitals brings, so the crystal may be unstable against one.", "The crystal's relaxation moved far from the starting structure.", "Through its 6 O, Yb shares edges with 3 Pu, and corners with 6 Ge. Through its 6 O, Pu shares edges with 3 Yb, and corners with 6 Ge. Through its 4 O, Ge shares corners with 3 Yb, 3 Pu and 1 Ge (Ge–O–Ge 156°).", "The formation energy is relative to fcc Yb, distorted δ-Pu (not its usual form, antiferromagnetic in r²SCAN, unlike the real metal), diamond Ge and O₂ molecules.", "The magnetic order is undecided, since the lowest states are too close to rank with confidence.", "Any gap is under 0.05 eV. Its Fermi level lies less than 0.1 eV above a gap of about 0.7 eV, with 2 electrons between them for every 22 atoms, and less than 0.1 eV below a gap of about 0.7 eV, with 2 holes between them for every 22 atoms. r²SCAN puts the filled 5f levels of plutonium too high and the empty ones too low, which can close a gap. Such salts are usually insulators, so the real crystal may well have a gap."]}, "run_times": {"relaxation_and_ground_state": ["The learned potential PET-OMat, first guess at the structure, which DFT may not use (11 atoms): 12 s on 4 vCPUs (AMD EPYC).", "r²SCAN single point, 5 runs (11 atoms, spin-polarised): from 2.2 min (60 k-points) to 20 min (128 k-points, light settings) on 4 vCPUs, summing to 35 min.", "r²SCAN single point, 11 runs (spin-polarised): from 42 s (22 atoms, 64 k-points, light settings) to 17 min (11 atoms, 576 k-points) on 16 vCPUs, summing to 60 min.", "r²SCAN single point (22 atoms, 288 k-points, spin-polarised): 25 min on 32 vCPUs (Intel Xeon).", "r²SCAN relaxation, with its SCF unconverged, 3 runs (spin-polarised): from 4.2 min (11 atoms, 288 k-points) to 7.1 min (22 atoms, 288 k-points) on 16 vCPUs, summing to 16 min.", "r²SCAN relaxation, 3 runs (11 atoms, spin-polarised): from 6.2 min (96 k-points, 11 steps) to 25 min (256 k-points, 9 steps) on 16 vCPUs (Intel Xeon), summing to 51 min.", "r²SCAN relaxation (22 atoms, 288 k-points, spin-polarised, 7 steps): 59 min on 32 vCPUs (Intel Xeon).", "r²SCAN single point, with its SCF unconverged, 2 runs (22 atoms, spin-polarised): 6.1 min (288 k-points) and 13 min (64 k-points, light settings) on 16 vCPUs.", "r²SCAN single point with band energies, with its SCF unconverged, 2 runs (22 atoms, 288 k-points, bands at 224 k-points, spin-polarised): 23 to 27 min each on 16 vCPUs (Intel Xeon).", "r²SCAN single point with band energies (22 atoms, 288 k-points, bands at 224 k-points, spin-polarised): 15 min on 32 vCPUs (Intel Xeon).", "r²SCAN single point with density of states (22 atoms, 75 k-points, 600-point k-mesh for the density of states, spin-polarised): 26 min on 16 vCPUs (Intel Xeon).", "r²SCAN+SOC single point with density of states (22 atoms, 75 k-points, 600-point k-mesh for the density of states): 59 min on 16 vCPUs (Intel Xeon).", "Together these used 130 vCPU-hours."]}}